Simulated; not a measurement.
{"material": "Pt₃Sn(111) on CdF₂(110) (fluorite structure)", "family": "metal films on oxides and halides", "design": {"metal": "Pt3Sn(111)", "substrate": "CdF2(110)"}, "interface": "Pt₃Sn(111) on CdF₂(110) (fluorite structure)", "metal_structure": "L1₂", "model": "A clean film on a clean face, at 0 K. It is strained to a common cell with at least six of its atoms to a layer, and never to a smaller one or a multiple of that, even where the two lattices match, so it usually meets the face at many different sites. The work of adhesion is the work to part them, or twice the metal's surface energy if that is less. The contact angle follows from it by the Young–Dupré equation.", "method": "r²SCAN+rVV10 with PAW at 450 eV, in the DFT code. The learned potential PET-MAD searched for the face's reconstruction and the film's placing, and DFT relaxed the lowest that it found, with the ceramic's lower half held and the film's outer layers rigid. There is no dipole correction. Each material's crystal and surface energy, and an insulator's band edges, were calculated once beforehand, and aren't among this design's timed runs.", "check_against_measurements": {"summary": "The work of adhesion was compared with published wetting, mostly read at second hand (Harding 1970, Ogino 1973, Li 1992, Gladkikh 2015, and others). Nearly all is of liquid drops, whose works were divided by 0.78, the median ratio of the liquids' measured tensions to the calculated surface energies. On 46 pairs, changes were 0.73 J/m² off, against 0.84 for predicting none, but changes of substrate alone were no better than predicting none, and Fe, Co and Ni on silica came out about 1 J/m² too low. So the least change is supported only for a change of metal. A single contact angle, fitted to all pairs, does better, at 0.60. Pairs that reacted in the laboratory were left out, though some are allowed here, such as Ti on MgO. The angle was not scored, and the height and the barrier are unchecked. Three pairs that were found later, on Y₂O₃ and BaTiO₃, were missed by 0.4 to 0.6 J/m², and leave those figures nearly as they are. Only 16 of the listed crystals were compared, so the rest are unchecked, as are films of Sb, Bi and compounds.", "properties": {"work of adhesion": {"bar": "missed, with an error in a change of 0.73 J/m² where at most 0.45 was allowed, and 73% of signs right where 80% were needed", "least_change_taken_as_resolved": "0.8 J/m²"}}, "failed": {"a work of adhesion's change between two substrates": "an error in a change of 0.68 J/m², against a bar of 0.45 and 0.60 for predicting no change"}}, "known_limit": "The work to part is the strained film's, while the metal's surface energy is the unstrained one. The contact angle, the cap on the work of adhesion and any interface energy therefore mix the two, and may be biased where the strain changes the film's area by over 5%, as it does in this cell. The size of that bias wasn't calculated.", "warnings": ["The film is perfectly ordered, and none of its elements is let gather at a face. Its contact angle is only formal."], "work_of_adhesion_J_per_m2": 1.04, "work_to_part_J_per_m2": 1.04, "work_to_part_before_sides_relax_J_per_m2": 1.49, "work_to_part_by_PET_MAD_J_per_m2": 0.64, "given_back_as_sides_relax_J_per_m2": {"film": 0.07, "ceramic": 0.38}, "contact_angle_degrees": 113, "metal_surface_energy_J_per_m2": 1.71, "ceramic_surface_energy_mean_of_both_faces_J_per_m2": 0.84, "first_layer_above_highest_ceramic_atom_angstrom": 2.44, "first_layer_to_nearest_ceramic_atom": {"Pt–F": {"least_angstrom": 3.07, "mean_angstrom": 3.29, "film_atoms": 12, "film_atoms_near_the_least": 10, "near_means_within_angstrom": 0.35}, "Pt–Cd": {"least_angstrom": 2.76, "mean_angstrom": 3.38, "film_atoms": 12, "film_atoms_near_the_least": 4, "near_means_within_angstrom": 0.35}, "Sn–F": {"least_angstrom": 2.1, "mean_angstrom": 2.14, "film_atoms": 4, "film_atoms_near_the_least": 4, "near_means_within_angstrom": 0.35}, "Sn–Cd": {"least_angstrom": 3.05, "mean_angstrom": 3.15, "film_atoms": 4, "film_atoms_near_the_least": 4, "near_means_within_angstrom": 0.35}}, "in_the_top_angstrom_of_a_cell_of_the_bare_face": "2 F and 1 Cd", "area_angstrom2": 101.7, "film_principal_strains": [-0.0344, -0.054], "angle_as_laid_between_film_shortest_in_plane_bond_and_face_shortest_repeat_degrees": 29.5, "k_mesh": [5, 2, 1], "electron_barrier_with_HSE06_edges_eV": 1.24, "ceramic_HSE06_gap_on_its_mesh_eV": 5.28, "barrier_range_over_the_middle_atoms_eV": 0.64, "barrier_definition": "The bulk's HSE06 conduction edge, lined up on the electrostatic potential at the slab's middle atoms, less the slab's r²SCAN+rVV10 Fermi level. The range is the span of those atoms' line-ups. That span is between single sites of a thin, relaxed slab, and isn't the mean's error. In 173 test designs the innermost atoms alone moved the mean by at most about 0.25 eV.", "bulk_HSE06_and_r2SCAN_edges_seconds_on_16_CPUs": 9, "crystals": ["CdF₂ is indexed in Fm-3m, with a = 5.364 Å, as DFT relaxed it. It started from the Crystallography Open Database's entry 9009006, which PET-MAD relaxed first.", "Pt₃Sn is indexed in Pm-3m, with a = 4.010 Å, as DFT relaxed it. It started from the Crystallography Open Database's entry 1523555, which PET-MAD relaxed first."], "structure_relaxed_by_PET_MAD": {"cell_angstrom": [[0.0, 5.364, 0.0], [-18.966, 0.0, 0.0], [0.0, 0.0, 28.734]], "elements": ["F", "F", "F", "F", "F", "F", "F", "F", "F", "F", "Cd", "Cd", "Cd", "Cd", "Cd", "F", "F", "F", "F", "F", "F", "F", "F", "F", "F", "Cd", "Cd", "Cd", "Cd", "Cd", "F", "F", "F", "F", "F", "F", "F", "F", "F", "F", "Cd", "Cd", "Cd", "Cd", "Cd", "F", "F", "F", "F", "F", "F", "F", "F", "F", "F", "Cd", "Cd", "Cd", "Cd", "Cd", "F", "F", "F", "F", "F", "F", "F", "F", "F", "F", "Cd", "Cd", "Cd", "Cd", "Cd", "Pt", "Pt", "Pt", "Pt", "Pt", "Pt", "Pt", "Pt", "Pt", "Pt", "Pt", "Pt", "Sn", "Sn", "Sn", "Sn", "Pt", "Pt", "Pt", "Pt", "Pt", "Pt", "Pt", "Pt", "Pt", "Pt", "Pt", "Pt", "Sn", "Sn", "Sn", "Sn", "Pt", "Pt", "Pt", "Pt", "Pt", "Pt", "Pt", "Pt", "Pt", "Pt", "Pt", "Pt", "Sn", "Sn", "Sn", "Sn", "Pt", "Pt", "Pt", "Pt", "Pt", "Pt", "Pt", "Pt", "Pt", "Pt", "Pt", "Pt", "Sn", "Sn", "Sn", "Sn"], "positions_angstrom": [[-13.277, 4.088, 5.5], [-9.483, 4.088, 5.5], [-5.69, 4.088, 5.5], [-1.897, 4.088, 5.5], [-17.07, 4.088, 5.5], [-13.277, 1.272, 5.5], [-9.484, 1.272, 5.5], [-5.691, 1.272, 5.5], [-1.898, 1.272, 5.5], [-17.07, 1.272, 5.5], [-15.174, 5.362, 5.67], [-11.38, 5.362, 5.67], [-7.587, 5.362, 5.67], [-3.794, 5.362, 5.67], [-0.001, 5.362, 5.67], [-15.173, 1.361, 7.457], [-11.38, 1.361, 7.457], [-7.587, 1.361, 7.457], [-3.794, 1.361, 7.457], [-0.0, 1.361, 7.457], [-15.173, 4.0, 7.458], [-11.38, 4.0, 7.458], [-7.587, 4.0, 7.458], [-3.794, 4.0, 7.458], [-0.0, 4.0, 7.458], [-13.277, 2.681, 7.365], [-9.483, 2.681, 7.365], [-5.69, 2.681, 7.365], [-1.897, 2.681, 7.365], [-17.07, 2.681, 7.365], [-13.276, 4.023, 9.329], [-9.483, 4.023, 9.329], [-5.69, 4.023, 9.329], [-1.897, 4.023, 9.329], [-17.07, 4.023, 9.329], [-13.276, 1.341, 9.329], [-9.483, 1.341, 9.329], [-5.69, 1.341, 9.329], [-1.897, 1.341, 9.329], [-17.07, 1.341, 9.329], [-15.173, 0.0, 9.329], [-11.38, 0.0, 9.329], [-7.586, 0.0, 9.329], [-3.793, 0.0, 9.329], [0.0, 0.0, 9.329], [-15.126, 1.417, 11.156], [-11.327, 1.283, 11.227], [-7.763, 1.382, 11.384], [-3.652, 1.326, 11.342], [-0.079, 1.273, 11.268], [-15.224, 4.087, 11.216], [-11.429, 3.952, 11.174], [-7.517, 4.077, 11.288], [-3.911, 4.011, 11.336], [0.178, 3.963, 11.333], [-13.28, 2.686, 11.191], [-9.521, 2.735, 11.195], [-5.723, 2.634, 11.239], [-1.86, 2.713, 11.224], [-17.025, 2.631, 11.176], [-13.409, 4.012, 13.137], [-9.552, 4.16, 13.023], [-5.884, 3.88, 13.406], [-1.816, 4.134, 13.009], [-16.498, 3.834, 13.48], [-13.201, 1.371, 13.118], [-10.066, 1.46, 13.517], [-5.711, 1.157, 13.01], [-1.632, 1.398, 13.44], [-17.028, 1.185, 12.97], [-15.044, 5.561, 13.014], [-11.562, 5.178, 13.025], [-7.742, 5.468, 13.216], [-3.758, 5.345, 13.18], [0.187, 5.216, 13.16], [-13.364, 8.202, 16.098], [-27.4, 5.28, 16.002], [-22.729, 7.963, 16.196], [-18.078, 5.28, 15.981], [-15.516, 6.427, 16.044], [-29.75, 3.932, 16.111], [-25.008, 6.498, 16.108], [-20.323, 3.882, 16.163], [-12.965, 5.541, 16.026], [-27.288, 8.006, 16.167], [-22.632, 5.29, 15.986], [-17.945, 7.932, 16.2], [-15.753, 3.81, 15.492], [-29.618, 6.749, 15.559], [-24.979, 3.843, 15.493], [-20.385, 6.667, 15.528], [-14.686, 5.229, 18.49], [-28.951, 7.968, 18.526], [-24.19, 5.208, 18.508], [-19.476, 7.96, 18.566], [-17.083, 3.962, 18.511], [-12.349, 6.656, 18.531], [-26.572, 3.95, 18.561], [-21.829, 6.594, 18.526], [-14.769, 7.927, 18.514], [-28.956, 5.302, 18.515], [-24.25, 7.902, 18.556], [-19.465, 5.293, 18.529], [-17.083, 6.602, 18.381], [-12.351, 3.961, 18.349], [-26.586, 6.597, 18.378], [-21.844, 3.922, 18.439], [-16.286, 7.942, 20.918], [-30.51, 5.26, 20.918], [-25.769, 7.942, 20.918], [-21.027, 5.26, 20.918], [-13.915, 3.919, 20.919], [-28.14, 6.601, 20.919], [-23.398, 3.919, 20.919], [-18.656, 6.601, 20.919], [-16.286, 5.26, 20.919], [-30.51, 7.942, 20.919], [-25.769, 5.26, 20.919], [-21.027, 7.942, 20.919], [-13.915, 6.601, 20.919], [-28.14, 3.919, 20.919], [-23.398, 6.601, 20.919], [-18.656, 3.919, 20.919], [-13.125, 7.942, 23.233], [-27.349, 5.26, 23.233], [-22.608, 7.942, 23.233], [-17.866, 5.26, 23.233], [-15.495, 6.601, 23.234], [-29.72, 3.919, 23.234], [-24.978, 6.601, 23.234], [-20.237, 3.919, 23.234], [-13.125, 5.26, 23.234], [-27.349, 7.942, 23.234], [-22.608, 5.26, 23.234], [-17.866, 7.942, 23.234], [-15.495, 3.919, 23.234], [-29.72, 6.601, 23.234], [-24.978, 3.919, 23.234], [-20.237, 6.601, 23.234]]}, "structure_relaxed_by_DFT": {"cell_angstrom": [[0.0, 5.364, 0.0], [-18.966, 0.0, 0.0], [0.0, 0.0, 28.734]], "elements": ["F", "F", "F", "F", "F", "F", "F", "F", "F", "F", "Cd", "Cd", "Cd", "Cd", "Cd", "F", "F", "F", "F", "F", "F", "F", "F", "F", "F", "Cd", "Cd", "Cd", "Cd", "Cd", "F", "F", "F", "F", "F", "F", "F", "F", "F", "F", "Cd", "Cd", "Cd", "Cd", "Cd", "F", "F", "F", "F", "F", "F", "F", "F", "F", "F", "Cd", "Cd", "Cd", "Cd", "Cd", "F", "F", "F", "F", "F", "F", "F", "F", "F", "F", "Cd", "Cd", "Cd", "Cd", "Cd", "Pt", "Pt", "Pt", "Pt", "Pt", "Pt", "Pt", "Pt", "Pt", "Pt", "Pt", "Pt", "Sn", "Sn", "Sn", "Sn", "Pt", "Pt", "Pt", "Pt", "Pt", "Pt", "Pt", "Pt", "Pt", "Pt", "Pt", "Pt", "Sn", "Sn", "Sn", "Sn", "Pt", "Pt", "Pt", "Pt", "Pt", "Pt", "Pt", "Pt", "Pt", "Pt", "Pt", "Pt", "Sn", "Sn", "Sn", "Sn", "Pt", "Pt", "Pt", "Pt", "Pt", "Pt", "Pt", "Pt", "Pt", "Pt", "Pt", "Pt", "Sn", "Sn", "Sn", "Sn"], "positions_angstrom": [[-13.277, 4.088, 5.5], [-9.483, 4.088, 5.5], [-5.69, 4.088, 5.5], [-1.897, 4.088, 5.5], [-17.07, 4.088, 5.5], [-13.277, 1.272, 5.5], [-9.484, 1.272, 5.5], [-5.691, 1.272, 5.5], [-1.898, 1.272, 5.5], [-17.07, 1.272, 5.5], [-15.174, 5.362, 5.67], [-11.38, 5.362, 5.67], [-7.587, 5.362, 5.67], [-3.794, 5.362, 5.67], [-0.001, 5.362, 5.67], [-15.173, 1.361, 7.457], [-11.38, 1.361, 7.457], [-7.587, 1.361, 7.457], [-3.794, 1.361, 7.457], [-0.0, 1.361, 7.457], [-15.173, 4.0, 7.458], [-11.38, 4.0, 7.458], [-7.587, 4.0, 7.458], [-3.794, 4.0, 7.458], [-0.0, 4.0, 7.458], [-13.277, 2.681, 7.365], [-9.483, 2.681, 7.365], [-5.69, 2.681, 7.365], [-1.897, 2.681, 7.365], [-17.07, 2.681, 7.365], [-13.276, 4.023, 9.329], [-9.483, 4.023, 9.329], [-5.69, 4.023, 9.329], [-1.897, 4.023, 9.329], [-17.07, 4.023, 9.329], [-13.276, 1.341, 9.329], [-9.483, 1.341, 9.329], [-5.69, 1.341, 9.329], [-1.897, 1.341, 9.329], [-17.07, 1.341, 9.329], [-15.173, 0.0, 9.329], [-11.38, 0.0, 9.329], [-7.586, 0.0, 9.329], [-3.793, 0.0, 9.329], [0.0, 0.0, 9.329], [-15.115, 1.42, 11.158], [-11.334, 1.241, 11.206], [-7.75, 1.39, 11.352], [-3.645, 1.29, 11.3], [-0.074, 1.276, 11.235], [-15.212, 4.114, 11.19], [-11.437, 3.946, 11.192], [-7.509, 4.09, 11.246], [-3.894, 3.977, 11.304], [0.164, 3.972, 11.279], [-13.266, 2.668, 11.221], [-9.539, 2.712, 11.24], [-5.734, 2.651, 11.272], [-1.856, 2.683, 11.258], [-17.005, 2.663, 11.209], [-13.478, 3.978, 13.108], [-9.49, 4.18, 12.963], [-5.899, 3.879, 13.379], [-1.792, 4.141, 12.968], [-16.583, 3.833, 13.373], [-13.143, 1.328, 13.082], [-10.048, 1.487, 13.417], [-5.669, 1.145, 12.954], [-1.663, 1.397, 13.394], [-17.044, 1.184, 12.902], [-15.052, 5.596, 13.066], [-11.55, 5.071, 13.132], [-7.736, 5.55, 13.243], [-3.751, 5.3, 13.161], [0.202, 5.207, 13.143], [-13.364, 8.245, 15.974], [-27.4, 5.308, 15.946], [-22.714, 7.978, 16.092], [-18.076, 5.263, 15.888], [-15.521, 6.436, 15.913], [-29.777, 4.007, 15.964], [-25.041, 6.57, 16.009], [-20.352, 3.924, 16.061], [-12.983, 5.589, 15.961], [-27.326, 8.025, 16.082], [-22.688, 5.292, 15.916], [-17.998, 7.896, 16.091], [-15.794, 3.776, 15.417], [-29.629, 6.81, 15.469], [-25.004, 3.884, 15.476], [-20.417, 6.663, 15.491], [-14.696, 5.245, 18.388], [-28.972, 7.991, 18.418], [-24.195, 5.234, 18.413], [-19.476, 7.981, 18.475], [-17.082, 3.955, 18.389], [-12.358, 6.636, 18.458], [-26.582, 3.962, 18.462], [-21.83, 6.596, 18.423], [-14.75, 7.941, 18.396], [-28.955, 5.319, 18.415], [-24.239, 7.924, 18.452], [-19.444, 5.31, 18.439], [-17.07, 6.609, 18.281], [-12.357, 3.949, 18.229], [-26.587, 6.619, 18.309], [-21.838, 3.93, 18.353], [-16.309, 7.945, 20.824], [-30.533, 5.263, 20.824], [-25.792, 7.945, 20.824], [-21.05, 5.263, 20.824], [-13.938, 3.922, 20.824], [-28.162, 6.604, 20.824], [-23.421, 3.922, 20.824], [-18.679, 6.604, 20.824], [-16.309, 5.263, 20.824], [-30.533, 7.946, 20.824], [-25.792, 5.263, 20.824], [-21.05, 7.946, 20.824], [-13.938, 6.604, 20.824], [-28.162, 3.922, 20.824], [-23.421, 6.604, 20.824], [-18.679, 3.922, 20.824], [-13.148, 7.945, 23.139], [-27.372, 5.263, 23.139], [-22.631, 7.945, 23.139], [-17.889, 5.263, 23.139], [-15.518, 6.604, 23.139], [-29.743, 3.922, 23.139], [-25.001, 6.604, 23.139], [-20.26, 3.922, 23.139], [-13.148, 5.263, 23.139], [-27.372, 7.945, 23.139], [-22.631, 5.263, 23.139], [-17.889, 7.945, 23.139], [-15.518, 3.922, 23.139], [-29.743, 6.604, 23.139], [-25.001, 3.922, 23.139], [-20.26, 6.604, 23.139]]}, "notes_on_the_results": {"warnings": ["The ceramic's top, from which the height is taken, is at its highest F, and 0.26 Å above the bare face's. Of the atoms in its outer 1 Å, 4 of 10 F have risen by 0.22 to 0.26 Å, 4 of 5 Cd have risen by 0.15 to 0.26 Å and 4 of 10 F have sunk by 0.19 to 0.25 Å. The rest have kept their heights within 0.1 Å."]}, "run_times": ["search of a film's placings with PET-MAD (139 atoms): 131 s on 16 vCPUs (AMD EPYC).", "r²SCAN+rVV10 relaxation of a slab, 5 runs (64 to 139 atoms): 133 to 877 s each on 16 vCPUs (AMD EPYC, Intel Xeon).", "r²SCAN+rVV10 levels of a slab (139 atoms): 294 s on 16 vCPUs (AMD EPYC)."]}